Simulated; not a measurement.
{"formula": "C10H14N2O6S2", "space_group": "P2_1/c", "property": "band gap", "method": {"name": "HSE06, without phonons or spin–orbit coupling, but for the values that name the coupling", "program": "dft", "known_error": ""}, "notes": ["Coordinates of k are in the reciprocal axes of the conventional cell."], "structure": {"cell": {"a": 11.277, "b": 7.194, "c": 7.899, "beta": 102.53}, "sites": [["C", "4e", 0.0026, 0.1767, 0.1255], ["C", "4e", 0.0626, 0.0266, 0.5257], ["C", "4e", 0.0919, 0.2033, 0.6017], ["C", "4e", 0.1205, 0.7275, 0.4218], ["C", "4e", 0.1522, 0.6016, 0.9956], ["H", "4e", 0.0267, 0.0412, 0.1817], ["H", "4e", 0.1859, 0.2431, 0.6449], ["H", "4e", 0.19, 0.6342, 0.3962], ["H", "4e", 0.3755, 0.0871, 0.2397], ["H", "4e", 0.3827, 0.1705, 0.0426], ["H", "4e", 0.3875, 0.563, 0.5796], ["H", "4e", 0.5055, 0.0684, 0.173], ["O", "4e", 0.3149, 0.1213, 0.4261], ["O", "4e", 0.3417, 0.0154, 0.7238], ["O", "4e", 0.3759, 0.6981, -0.0017], ["N", "4e", 0.4122, 0.0665, 0.1317], ["S", "4e", 0.3083, 0.5382, 0.041]], "relaxed_in": "r²SCAN+rVV10", "starting_structure": "a measured one from the Crystallography Open Database"}, "values": {"band_gap_eV": 3.74, "gap_type": "direct", "valence_top_at": "zone-boundary point k = (0.5, 0, 0)", "conduction_bottom_at": "zone-boundary point k = (0.5, 0, 0)", "least_direct_gap_eV": 3.74, "band_gap_with_spin_orbit_eV": 3.74}, "ground_state": {"method": "r²SCAN+rVV10", "program": "dft", "energy_above_hull_meV_per_atom": 137, "band_gap_eV": 3.07, "magnetic_order": "none"}, "notes_on_the_results": {"notes": ["Spin–orbit coupling doesn't change the gap in r²SCAN on this structure, and so is taken not to change HSE06's."]}, "run_times": {"this_property": ["HSE06 single point with band energies (68 atoms, 12 k-points, bands at 6 k-points): 60 s on 16 vCPUs (Intel Xeon).", "r²SCAN single point, 2 runs (68 atoms): 11 s (18 k-points) and 29 s (60 k-points) on 16 vCPUs (Intel Xeon).", "r²SCAN single point with band energies, 2 runs (68 atoms, 18 k-points): 26 s (bands at 18 k-points) and 48 s (bands at 68 k-points) on 16 vCPUs (Intel Xeon).", "r²SCAN+SOC single point with band energies (68 atoms, 18 k-points, with a search for the band edges over many further k-points): 56 s on 16 vCPUs (Intel Xeon).", "Together these used 61 vCPU-minutes.", "Of these, the runs added for a study of the band edges with spin–orbit coupling (methods run: r²SCAN, r²SCAN+SOC) used 45 vCPU-minutes.", "A calculation may also rest on runs that weren't added for it."]}}